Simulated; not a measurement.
{"formula": "SrGeSe3", "space_group": "C2/m", "property": "electronic permittivity and Born charges", "method": {"name": "HSE06 perturbation theory, with the ions held, on the structure from r²SCAN+rVV10", "program": "dft", "known_error": "In our tests of HSE06 on 19 crystals without moments, the electronic permittivity was typically 2% from the measured one, and at worst 35% too low."}, "notes": ["The indices and the reflectance, at normal incidence, hold well below the gap and above the vibrations, and the polarisability is by Clausius and Mossotti's relation. A single permittivity is a mean over directions, and the single index and the reflectance follow from the mean electronic permittivity. The principal indices are listed lowest first, and the birefringence is their spread.", "Tensors have x along a and y in the plane of a and b, and a Born tensor is that of the atom at its site's listed position, with a row for each direction of the field. An element's sites are numbered in the structure's order.", "The structure's stability wasn't tested in HSE06.", "The remaining notes are on the crystal's structure and ground state.", "The gap in r²SCAN+rVV10 is typically 20 to 30% too narrow, by our tests."], "caution": "Some of these results are doubtful; see the notes after them.", "structure": {"cell": {"a": 12.201, "b": 9.441, "c": 4.78, "beta": 92.18}, "sites": [["Sr", "4i", 0.2093, 0, 0.7664], ["Ge", "4g", 0, 0.3249, 0], ["Se", "4i", 0.3961, 0, 0.247], ["Se", "8j", 0.1356, 0.2067, 0.2558]], "relaxed_in": "r²SCAN+rVV10", "starting_structure": "a calculated one from the Alexandria database"}, "values": {"electronic_permittivity": 6.09, "refractive_index": 2.47, "principal_refractive_indices": [2.314, 2.485, 2.596], "birefringence": 0.282, "reflectance_below_the_gap": 0.179, "electronic_polarisability_Å3_per_formula_unit": 20.7, "electronic_permittivity_tensor": [[6.41, 0, 0.59], [0, 6.18, 0], [0.59, 0, 5.68]], "born_charges_e": [{"site": "Sr", "mean": 2.8, "tensor": [[2.66, 0, 0.06], [0, 2.99, 0], [-0.08, 0, 2.76]]}, {"site": "Ge", "mean": 2.56, "tensor": [[2.66, 0, 0.64], [0, 3.07, 0], [0.71, 0, 1.95]]}, {"site": "Se1", "mean": -1.42, "tensor": [[-1.59, 0, 0.48], [0, -1.77, 0], [0.4, 0, -0.91]]}, {"site": "Se2", "mean": -1.97, "tensor": [[-1.87, 0.63, -0.59], [0.73, -2.15, 0.43], [-0.52, 0.25, -1.9]]}]}, "ground_state": {"method": "r²SCAN+rVV10", "program": "dft", "energy_above_hull_meV_per_atom": 63, "magnetic_order": "none"}, "notes_on_the_results": {"notes": ["Where the gap without exact exchange is narrow or closed, as it is here, HSE06's electronic permittivity can be far off."]}, "run_times": {"this_property": ["HSE06 single point (10 atoms, 16 k-points): 19 s on 16 vCPUs (Intel Xeon).", "HSE06 DFPT permittivity and Born charges with their ground state (10 atoms, 16 k-points, further k-points of its own for the field's response): 17 min on 16 vCPUs (Intel Xeon).", "Together these used 4.7 vCPU-hours."]}}